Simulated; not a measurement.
{"formula": "BaH2TeO2F4", "space_group": "Pmn2_1", "property": "Seebeck coefficient against doping and temperature", "of": {"carriers": "holes"}, "method": {"name": "Boltzmann equation at a constant relaxation time, on r²SCAN's bands with spin–orbit coupling", "program": "The DFT code and BoltzTraP2 26.3.1", "known_error": "In our only tests with gaps over 1 eV in r²SCAN, on three oxides and TiCoSb, whose gaps reach 2.2 eV, it fell short of all 14 measured coefficients, typically by a third. Our checks add no k-points between the lines that a note describes, so a value can occasionally be off by several times what they show, above all where many bands cross near an edge, as in a supercell."}, "notes": ["Each mass is that of one parabolic band with as many holes and the same conductivity or Seebeck coefficient.", "The values without an axis are for grains of all orientations side by side.", "While one sign of carrier conducts, the coefficient depends on how the relaxation time changes with energy, and not on its length. The second set of values has scattering in proportion to the density of states, which in doped crystals missed measurements by more, nearly always falling short, and sometimes had the wrong sign.", "Doping only moves the Fermi level in the static crystal's bands, which is crude at 10²¹ per cm³. Phonon drag and polarons are left out, and whether the crystal can be so doped or so heated isn't calculated.", "The remaining notes are on the crystal's structure and ground state.", "The gap in r²SCAN is typically 20 to 30% too narrow, by our tests.", "With spin–orbit coupling a gap in r²SCAN is usually too narrow, so it needn't be nearer the real one than the gap without."], "caution": "Some of these results are doubtful; see the notes after them.", "structure": {"cell": {"a": 8.236, "b": 7.057, "c": 4.697}, "sites": [["Ba", "2a", 0, -0.1439, 0], ["H", "4b", 0.2075, 0.4564, -0.0607], ["Te", "2a", 0, 0.3604, 0.3103], ["O", "4b", 0.1695, 0.5139, 0.1167], ["F", "2a", 0, 0.2376, -0.0657], ["F", "2a", 0, 0.6922, 0.5092], ["F", "4b", 0.1699, 0.1314, 0.3455]], "relaxed_in": "r²SCAN", "starting_structure": "a calculated one from the Open Quantum Materials Database"}, "values": {"net_doping_per_cm3": [1e+18, 1e+19, 1e+20, 1e+21], "seebeck_coefficient_microvolt_per_K": {"300 K": [838, 639, 441, 242], "600 K": [863, 665, 466, 265], "900 K": [864, 666, 467, 265]}, "seebeck_coefficient_with_scattering_by_density_of_states_microvolt_per_K": {"300 K": [890, 692, 494, 300], "600 K": [944, 745, 547, 347], "900 K": [935, 736, 538, 336]}, "seebeck_coefficient_by_axis_microvolt_per_K": {"a": {"300 K": [835, 637, 438, 240], "600 K": [860, 662, 463, 262], "900 K": [861, 662, 463, 261]}, "b": {"300 K": [null, null, null, null], "600 K": [887, 689, 490, 291], "900 K": [889, 690, 492, 290]}, "c": {"300 K": [843, 645, 446, 244], "600 K": [857, 658, 460, 258], "900 K": [858, 660, 461, 259]}}, "conductivity_over_relaxation_time_1e18_per_ohm_m_s": {"300 K": [0.0013, 0.013, 0.13, 1.3], "600 K": [0.0011, 0.011, 0.11, 1.1], "900 K": [0.00093, 0.0093, 0.093, 0.91]}, "conductivity_over_relaxation_time_by_axis_1e18_per_ohm_m_s": {"a": {"300 K": [0.0027, 0.027, 0.26, 2.5], "600 K": [0.0021, 0.021, 0.21, 2.1], "900 K": [0.0018, 0.018, 0.18, 1.8]}, "b": {"300 K": [null, null, null, null], "600 K": [0.00041, 0.0041, 0.041, 0.4], "900 K": [0.0004, 0.004, 0.04, 0.39]}, "c": {"300 K": [0.00088, 0.0088, 0.088, 0.86], "600 K": [0.0007, 0.007, 0.07, 0.68], "900 K": [0.00059, 0.0059, 0.059, 0.57]}}, "fermi_level_below_the_valence_band_top_eV": {"300 K": [-0.21, -0.15, -0.09, -0.03], "600 K": [-0.45, -0.33, -0.21, -0.08], "900 K": [-0.69, -0.51, -0.33, -0.15]}, "conductivity_mass_in_electron_masses": {"300 K": [21, 21, 21, 22], "600 K": [26, 26, 26, 27], "900 K": [30, 30, 30, 31]}, "seebeck_mass_in_electron_masses": {"300 K": [14, 14, 14, 14], "600 K": [8.7, 8.7, 8.7, 8.3], "900 K": [5.9, 5.9, 5.8, 5.5]}, "highest_power_factor_over_relaxation_time_1e10_W_per_m_K2_s": {"300 K": 7.5, "600 K": 7.4, "900 K": 6.4}, "doping_at_that_power_factor_per_cm3": {"300 K": 1e+21, "600 K": 1e+21, "900 K": 1e+21}, "seebeck_coefficient_at_that_power_factor_microvolt_per_K": {"300 K": 242, "600 K": 265, "900 K": 265}, "gap_of_these_bands_eV": 5.26}, "ground_state": {"method": "r²SCAN", "program": "dft", "energy_above_hull_meV_per_atom": 38, "magnetic_order": "none"}, "notes_on_the_results": {"notes": ["The holes are so heavy that they may hop rather than move in bands, which the calculation assumes.", "The bands have a gap of 5.26 eV, against a gap of 5.45 eV without spin–orbit coupling.", "Within 0.3 eV of their top, the valence bands have maxima at the zone-boundary point k = (0.5, 0.5, 0) (one valley, shared by 2 bands). Here k is in the reciprocal axes of the conventional cell. Valleys with a barrier of under 15 meV between them count as one. Where two bands cross, the interpolation can make the crossing look like a valley.", "The sums count the calculated bands' states within 1.2 eV of the band edges, with BoltzTraP2's limit on the Fermi function's argument (fd._FD_XMAX) set to 60. For the second set, our script finds the mean squared velocity at each energy in bins of 0.005 meV, on up to eight randomly shifted k-meshes.", "BoltzTraP2 interpolated the bands from 459 k-points that symmetry leaves distinct, and misses further points near the edges by about 1 meV. The crystal's lattice planes lie up to 8.2 Å apart, so each k-point near a band edge was put on a line of 12 across the zone, at right angles to those planes. As a check, the sums were repeated with lines of half as many, and with a Fourier series that is smoother from one line to the next, each time with other random shifts. That changes the given tables of Seebeck coefficients and conductivities by 5% or less, with a coefficient's size taken as at least 86 μV/K and at most 500. Any that it changes by over 5%, or doesn't give, is null, as is an axis's coefficient wherever its conductivity is. So is any mass or power factor that rests on one, or itself changes by over 10%, or whose best doping isn't settled.", "The highest power factor is sought among the dopings of 10¹⁷ to 10²¹ per cm³ that give the coefficient the carriers' own sign, and leave the Fermi level within 0.5 eV of the gap. At 300, 600 and 900 K it is still rising at one of those limits.", "The remaining notes are on the crystal's structure and ground state.", "The crystal's relaxation moved far from the starting structure."]}, "run_times": {"this_property": ["r²SCAN+SOC single point with band energies, 3 runs (20 atoms, 54 k-points): from 34 s (bands at 9 k-points) to 2.8 min (bands at 186 k-points) on 16 vCPUs (Intel Xeon), summing to 4.3 min.", "r²SCAN+SOC single point with band energies, 2 runs (20 atoms, 54 k-points, bands at 135 k-points): 1.7 to 3.1 min each on 16 vCPUs (Intel Xeon).", "BoltzTraP2, band interpolation and Boltzmann transport, 3 runs (20 atoms, 20 bands): from 39 s (252 irreducible k-points) to 43 s (459 irreducible k-points) on 4 vCPUs (AMD EPYC), summing to 2.0 min.", "BoltzTraP2, band interpolation and search for valleys (20 atoms, 20 bands, 195 irreducible k-points): 2 s on 4 vCPUs (Intel Xeon).", "Together these used 2.6 vCPU-hours."]}}